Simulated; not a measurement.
{"step": "H2O2* + Cl* → OOH* + HCl*", "face": "Ni(111)", "about": "Part of a network of reactions for the thermal atomic layer deposition of Ni on itself. The slab was cut from the crystal at rev-vdW-DF2's lattice (a = 3.497 Å), and is 6.1 Å thick, with its lowest 50% of atoms held. It's a magnet in rev-vdW-DF2, with up to 0.7 μB on an atom, and the learned potentials that proposed its structures take no spin. In rev-vdW-DF2's tests of this slab with Cl, CO and an adatom, a finer k-mesh than the energies' moved an energy of adsorption by up to 0.01 eV (0.8%), a wider cell (where the site was the same) by 0.007 eV (0.4%), and more held layers by 0.01 eV (0.6%), where the percentages are of those energies' mean size. r²SCAN+rVV10 makes the clean slab a stronger magnet than rev-vdW-DF2 does (0.81 μB an atom against 0.65), and can stand apart on it: counted from CH₄ and H₂, it puts a C atom 0.48 eV higher, against at most 0.13 on the pure metals without spin.", "method": "Plane-wave PAW DFT in our DFT code. rev-vdW-DF2 made the structures and vibrations, from starts that learned potentials proposed, and r²SCAN+rVV10, optB88-vdW and RPBE are single points on those structures. optB88-vdW is close kin to rev-vdW-DF2, so their agreement shows little, and RPBE has no dispersion, so it binds large fragments too weakly. A star marks what is adsorbed. Each fragment is alone in its cell on a clean face, where a film that grows is crowded and rough. Energies are electronic, with no zero-point energy unless they say so. The slab is Ni64, with its lowest 32 atoms held, in a cell of 0.85 nm² by 22.5 Å, with a dipole correction. Its k-mesh is 2×2 shifted for structures and 3×3 shifted for energies, which are extrapolated from a Gaussian smearing of 0.2 eV. Each energy had a search for lower electronic states. rev-vdW-DF2's also tested for a magnet, and the other methods have spin only where it found one. Wavenumbers are with the slab held still, so by the reduced mass the stretch of a bond to one of its atoms is too low, by up to about half where that atom is much the lighter. Reactants and products are each at their lowest found, and apart, from runs that aren't among those timed here. Atoms count as bonded within 1.22 times the sum of their covalent radii plus 0.1 Å, and hollows of different stacking aren't told apart.", "search": "The learned potential PET-MAD began 36 scans and 80 guesses with the bonds half made, and refined the lowest. Another learned potential climbed from 32 copies of the lowest tops. DFT tried 2 of the lowest paths, and a lower one may exist. Moves between sites and conformers are taken to be faster than the step. One calculator jumped between all these structures, which is the likely cause of any warning on its trajectory's energy.", "known_errors": ["Against 15 barriers of small molecules on Ru, Rh, Ir and NiAl, derived from measurements (three are those of functionals that match molecular beams, one of them RPBE), the mean absolute error was 0.41 eV (46% of the mean size) in rev-vdW-DF2, 0.50 (55%) in r²SCAN+rVV10, 0.35 (39%) in optB88-vdW and 0.16 (18%) in RPBE. On average rev-vdW-DF2 put the 7 from the gas 0.56 eV (77%) too low, the 5 splittings on the surface 0.29 eV (31%) too low and the 3 recombinations 0.28 eV (22%) too high. In rev-vdW-DF2, 29 differences between them of over 0.2 eV (0.87 on average) were 58% off, and 86% had the right sign. So rev-vdW-DF2 missed our pass mark (0.2 eV and 25%, with differences under 50% off and 85% right in sign). RPBE met it. Trends between faces are barely tested. No measured case had a halogen, a precursor or a large ligand, or was on Mo or a silicide.", "A random 162 steps were searched again on PET-MAD alone, about three times as hard and from another seed. In rev-vdW-DF2 its top was over 0.1 eV lower (about 14% of a typical barrier) in 24, and that much higher in 11. Only 10 of the lower ones were converged saddles that lead to the products, and those were at most 0.5 eV lower.", "As a test of the program alone, VASP made r²SCAN+rVV10 single points on the same structures for 1099 steps of smaller fragments without spin. Its barriers differed from our DFT code's by a mean 0.004 eV (0.6% of their mean size), and by at most 0.03."], "outcome": "On the lowest proposed path DFT couldn't converge this step's saddle, so the barrier is only an estimate, which may be too high or too low. The top is no stationary point: DFT relaxed it with its reacting coordinates held where PET-MAD's path was highest, and with springs on any other bond within the adsorbate that was about to part. Its distances from the slab were held too, as a first relaxation slid away from that point or was otherwise unsound. ", "in_rev-vdW-DF2": {"apart": {"H2O2*": "O to 1 Ni", "Cl*": "Cl to 3 Ni", "HCl*": "Cl to 1 Ni"}, "at_the_top": {"bonds_to_the_slab_Å": {"O1–Ni(s)": [1.89], "O3–Ni(s)": [1.96], "Cl5–Ni(s)": [2.51]}, "own_bonds_Å": {"O1–O3": 1.52, "O3–H4": 0.99, "H2–Cl5": 1.35}, "bader_charge_e": -0.6, "bader_charges_e": {"O1": -0.55, "H2": 0.37, "O3": -0.63, "H4": 0.55, "Cl5": -0.35}, "work_function_eV": {"clean": 5.33, "with_it": 4.92}, "d_band_centre_of_the_bonded_atoms_when_clean_eV": -1.46, "moment_of_the_cell_μB": {"clean": 41.45, "with_it": 41.55}, "largest_move_of_a_slab_atom_Å": 0.11, "wavenumbers_cm-1": "179i 46 70 92 124 185 263 353 509 536 595 668 1157 2086 3446", "structure_Å": "O1 0.00 0.00 1.66; H2 0.50 -1.54 2.35; O3 1.19 0.91 1.94; H4 1.86 0.28 2.31; Cl5 1.26 -2.63 2.56; Ni(s) 0.31 -0.88 0.02; Ni(s) 1.64 1.28 0.07; Ni(s) 1.57 -3.03 0.11"}}, "notes": ["OOH* has no energy, as it relaxed to OH* + O*."], "run_times": ["a search for a fragment's poses with the learned potential PET-MAD (68 atoms): 246 s on 16 vCPUs (AMD EPYC).", "a search for a step's saddles with the learned potential PET-MAD (69 atoms): 5,345 s on 16 vCPUs (Intel Xeon).", "rev-vdW-DF2 search for a saddle and its ends in our DFT code, with the learned potential PET-MAD choosing the steps, 2 runs (69 atoms): 440 to 2,478 s each on 16 vCPUs (Intel Xeon).", "rev-vdW-DF2 relaxation of a slab in our DFT code (64 atoms): 78 s on 16 vCPUs (AMD EPYC).", "rev-vdW-DF2 single point on a slab in our DFT code, with a search for lower electronic states, 3 runs (64 to 69 atoms): 145 to 313 s each on 16 vCPUs (AMD EPYC, Intel Xeon).", "r²SCAN+rVV10 single point on a slab in our DFT code, with a search for lower electronic states, 2 runs (64 to 69 atoms): 550 to 1,229 s each on 16 vCPUs (Intel Xeon).", "optB88-vdW single point on a slab in our DFT code, with a search for lower electronic states, 2 runs (64 to 69 atoms): 158 to 219 s each on 16 vCPUs (AMD EPYC, Intel Xeon).", "RPBE single point on a slab in our DFT code, with a search for lower electronic states, 2 runs (64 to 69 atoms): 112 to 316 s each on 16 vCPUs (Intel Xeon).", "searches for saddles and their ends with a learned potential, and not DFT (69 atoms): 52 s on one shared H100.", "rev-vdW-DF2 relaxation of a held top in our DFT code, with the learned potential PET-MAD choosing the steps (69 atoms): 136 s on 16 vCPUs (Intel Xeon).", "rev-vdW-DF2 force constants of an adsorbate by finite differences in our DFT code (69 atoms): 1,841 s on 16 vCPUs (Intel Xeon)."]}